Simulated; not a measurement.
{"formula": "Co2Ge", "space_group": "P4/nmm", "property": "optical response and colour of a metal", "method": {"name": "r²SCAN", "program": "dft", "known_error": "In our tests on 21 metals, its reflectance near 633 nm missed the measured one by 4 percentage points in the median, but by 19 to 28 in copper, TiN and AuAl₂, and in an earlier test by 38 in VN."}, "notes": ["The spectrum is that of independent particles, without local fields or spin–orbit coupling. The free electrons' damping isn't calculated, but taken as 0.1 eV. The transitions between bands are smeared by 0.1 eV, and their lifetimes, which would smooth peaks and dips, are left out.", "A reflectance is a flat surface's at normal incidence, and the colour is that of its mirror reflection in daylight. They and ε are means over polarisations. The film is free-standing and has that mean ε, and the sunlight is AM1.5G. The sphere is far smaller than the wavelength, and a value for a range is a mean over photon energy.", "These are the figures of the magnetic order that is given, and can change much with that order. The plasma energy and colour can be far off if the moments are false.", "The lowest plasmon is taken as the first energy at which ε₁ rises through zero with an ε₂ under 2, or under 5 if that zero is sharp. The strongest peak of energy loss can lie far higher. Over 8 eV ε₁ often grazes zero, so the plasmon can be many eV wide, and another zero could have counted. Its energy hasn't been tested against measurement.", "The remaining notes are on the crystal's structure and ground state.", "r²SCAN puts the magnetic metals Cr, Fe and Co too low in energy beside many of their compounds, so one that has been made can seem unstable, most of all where that element is among its competing phases.", "r²SCAN can give a metal moments that are too large, or that the real one lacks, and can choose the wrong order."], "caution": "The crystal's structure or ground state is in some doubt; see the notes after the results.", "structure": {"origin_choice": 2, "cell": {"a": 3.532, "c": 5.891}, "sites": [["Co", "2a", 0.75, 0.25, 0], ["Co", "2c", 0.25, 0.25, 0.3208], ["Ge", "2c", 0.25, 0.25, 0.7197]], "relaxed_in": "r²SCAN", "starting_structure": "a calculated one from the Alexandria database"}, "values": {"unscreened_plasma_energy_of_free_electrons_eV": 4.49, "least_unscreened_plasma_energy_over_polarisations_eV": 3.82, "polarisation_of_plasmon_and_onset": "across c", "lowest_plasmon_eV": 18.49, "interband_onset_eV": null, "reflectance_percent": {"450 nm": 51, "550 nm": 57, "633 nm": 62, "650 nm": 62}, "permittivity_at_633_nm": {"ε1": -7.0, "ε2": 21}, "interband_ε2": {"0.5 eV": 62, "0.75 eV": 68, "1 eV": 43, "1.25 eV": 31, "1.5 eV": 25, "2 eV": 20, "3 eV": 11, "5 eV": 9.2}, "plasmonic_quality_−ε1/ε2_at_633_nm": 0.33, "colour_CIELAB": {"L*": 80, "a*": 0, "b*": 6, "C*": 6}, "sunlight_absorbed_by_an_opaque_piece_percent": 38, "daylight_through_a_10_nm_film_percent": 25, "width_of_hyperbolic_range_eV": 0.0, "absorption_of_a_small_sphere_in_water_um2_per_um3": {"400 to 700 nm": 18, "700 to 1350 nm": 4.7}, "mean_interband_ε2_from_800_to_2500_nm": 45}, "ground_state": {"method": "r²SCAN", "program": "dft", "energy_above_hull_meV_per_atom": 145, "magnetic_order": "ferromagnetic"}, "notes_on_the_results": {"notes": ["The free electrons' plasma energy is 4.49 eV (4.8 across c and 3.8 along c). The plasmon is given for light polarised across c, where the crystal conducts best. That polarisation's ε₁ first rises through zero at 3.81 eV, but with an ε₂ of 9.8 that is too damped to count as a plasmon. The lowest zero that is sharp, or has little loss, is the plasmon at 18.49 eV.", "For light polarised across c, the ε₂ of the transitions between bands is already over 1 at 0.3 eV, the lowest energy that is looked at, so no onset is given. A clear window, in which it stays under 1 just above the plasmon, is looked for only where the plasmon lies under 5 eV.", "The absorption of a small sphere of it in water has no strong, clear peak between 0.5 and 5 eV, but rises to 53 μm² per μm³ by 5 eV. The sphere's plasmon needs ε₁ near −3.5 and a small ε₂.", "From 4.14 eV to 5.07 eV, ε₁ is negative for one polarisation and positive for another, and that is the widest of several such stretches. But to count as hyperbolic it has to be larger in size than ε₂ in both, and no such range is 0.05 eV wide. Within that stretch it comes nearest at 4.68 eV, where ε is −0.99 + 9.3i across c and 1.7 + 10i along c.", "The remaining notes are on the crystal's structure and ground state.", "Another structure of this formula, one from the Materials Project in space group Pnma, lies 63 meV per atom below the crystal."]}, "run_times": {"this_property": ["r²SCAN single point with independent-particle optics (6 atoms, 1,200 k-points, 600-point k-mesh for the optics, 99 bands, k·p interpolation between the k-points, spin-polarised): 2.2 min on 4 vCPUs (AMD EPYC)."]}}